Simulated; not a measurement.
{"formula": "La5Au4In", "space_group": "P4/mmm", "property": "orbital make-up of the electronic states", "method": {"name": "r²SCAN, with Löwdin's projections of the states", "program": "our DFT code", "known_error": "In our tests on 61 crystals, our DFT code and VASP agreed within 0.05 eV on a centre and 1 point on a share nine times in ten, but another choice of orbitals often changes a share by 10 to 60% of itself, and typically moves a centre by 0.1 eV, or by 0.3 for an early metal's d and 0.7 for a metal's p."}, "notes": ["Our DFT code projects the states on free atoms' orbitals, made orthogonal by Löwdin's method, and our own script averages over energy, so counts and shares are approximate.", "A shell's centre is the mean energy of the middle 80% of its filled states, over all its element's atoms, and its marks are the means around their 10% and 90% points. Its count includes its share of the bonds, so a formally empty shell has one too.", "Energies are from the Fermi level, and states are counted down to −12 eV, or −17 for La 5d, In 5s and In 5p. A shell may have gaps between its marks, so its centre is a mean and needn't be a level. Weight in a distant band can pull a mark far out, and the centre too.", "Densities of states are of both spins, and are converged to about 5%, except beside narrow peaks and in dips. Those at the Fermi level are averaged over about 0.1 eV, so beside a steep edge they take in its tail.", "The rest of the states lies in shells that aren't named, such as most elements' outer s, or in no orbital, as between the atoms. Most metals' empty p shells aren't projected on, so their neighbours' counts and shares take in part of that weight.", "The d shell of La is wide enough to take in part of the neighbours' states, so its weight in the filled states and at the Fermi level can be too high.", "The f shell of La is empty in the free atom, so its count is mixed in from other states, and its weight in the filled states and at the Fermi level depends much on the projection.", "These states are calculated without spin–orbit coupling, which would split Au 5d and In 5p."], "values": {"filled_shells": {"La 5d": {"electrons_per_atom": 2.2, "centre_eV": -2.28, "lower_mark_eV": -5.3, "upper_mark_eV": -0.2}, "La 4f": {"electrons_per_atom": 0.2, "centre_eV": -1.88, "lower_mark_eV": -5.0, "upper_mark_eV": -0.2}, "Au 5d": {"electrons_per_atom": 9.6, "centre_eV": -4.86, "lower_mark_eV": -5.3, "upper_mark_eV": -4.2}, "In 5s": {"electrons_per_atom": 1.2, "centre_eV": -5.29, "lower_mark_eV": -6.4, "upper_mark_eV": -3.4}, "In 5p": {"electrons_per_atom": 2.0, "centre_eV": -1.41, "lower_mark_eV": -3.9, "upper_mark_eV": -0.4}}, "states_at_the_fermi_level_per_eV_per_atom": 0.72, "mean_states_per_eV_per_atom_in_ranges_from_the_fermi_level": {"−1.5 to 0 eV": 0.66, "−0.3 to 0 eV": 0.76, "0 to 0.3 eV": 0.86, "0 to 1.5 eV": 1.36}, "shares_at_the_fermi_level_percent": {"La 5d": 67, "La 4f": 8, "Au 5d": 5, "In 5p": 4, "In 5s": 1, "the rest": 16}, "states_at_the_fermi_level_per_eV_per_atom_of_its_element": {"La 5d": 0.96, "La 4f": 0.11, "Au 5d": 0.082, "In 5s": 0.039, "In 5p": 0.29}}, "structure": {"cell": {"a": 3.773, "c": 19.401}, "sites": [["La", "1a", 0, 0, 0], ["La", "2g", 0, 0, 0.1951], ["La", "2g", 0, 0, 0.3887], ["Au", "2h", 0.5, 0.5, 0.097], ["Au", "2h", 0.5, 0.5, 0.2903], ["In", "1d", 0.5, 0.5, 0.5]], "relaxed_in": "r²SCAN", "starting_structure": "a calculated one from the Alexandria database"}, "ground_state": {"method": "r²SCAN", "program": "our DFT code", "energy_above_hull_meV_per_atom": 56, "magnetic_order": "none"}, "notes_on_the_results": {"notes": ["Within 1.5 eV of the Fermi level the density of states, per eV and atom and averaged over about 0.1 eV, is highest (3.09) at the upper end of that range. Within 1.5 eV of the Fermi level it is lowest (0.37) at the lower end of that range."]}, "run_times": {"this_property": ["Our DFT code, r²SCAN single point with density of states (10 atoms, 300 k-points, 1,156-point k-mesh for the density of states): 27 s on 16 vCPUs (AMD EPYC)."]}}